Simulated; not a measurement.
{"formula": "Fr2MoCl6", "space_group": "Fm-3m", "property": "band gap", "method": {"name": "HSE06, without phonons or spin–orbit coupling", "program": "dft", "known_error": "In our one test on a magnet of a 4d or 5d metal HSE06's gap was about 2 eV wider than the measured one, and in 44 magnetic insulators of 3d metals it missed by 0.7 eV on average."}, "notes": ["The least direct gap is taken within one spin.", "Spin–orbit coupling, which is left out, may change this gap.", "An atomic sphere holds only a third to three quarters of a 4d or 5d ion's spin.", "The remaining notes are on the crystal's structure and ground state.", "Nearly all the compounds of Fr from which the hull is built are copies of like elements' compounds, so a missing competing phase is likelier than usual.", "r²SCAN+U+rVV10 can choose the wrong magnetic order, or give one to a crystal that really has none."], "caution": "The crystal's structure or ground state is in some doubt; see the notes after the results.", "structure": {"cell": {"a": 10.351}, "sites": [["Fr", "8c", 0.25, 0.25, 0.25], ["Mo", "4a", 0, 0, 0], ["Cl", "24e", 0.2323, 0, 0]], "relaxed_in": "r²SCAN+U+rVV10 (U = 2.7 eV on Mo)", "starting_structure": "a guess, made by putting other elements into another crystal's structure, with its cell estimated from like compounds, by learned potentials and a fit to DFT's volumes"}, "values": {"band_gap_eV": 1.53, "gap_type": "indirect", "valence_top_at": "X", "conduction_bottom_at": "L", "least_direct_gap_eV": 1.64, "least_direct_gap_at": "L", "band_gap_with_spin_orbit_eV": null, "sizes_of_the_largest_moments_within_atomic_spheres_μB": {"Mo": 1.4}}, "ground_state": {"method": "r²SCAN+U+rVV10", "program": "dft", "energy_above_hull_meV_per_atom": 0, "band_gap_eV": 1.26, "band_gap_with_spin_orbit_eV": 1.25, "magnetic_order": "ferromagnetic", "kind_of_order_is_decided_in_this_method": false}, "notes_on_the_results": {"notes": ["Both edges belong to the majority spin.", "HSE06 with spin–orbit coupling isn't set up here for magnets. The change that the coupling makes in r²SCAN+U+rVV10 would leave a gap of 1.53 eV, but what it does to this partly filled shell there needn't hold in HSE06.", "The remaining notes are on the crystal's structure and ground state.", "The magnetic order is undecided, since the lowest states are too close to rank with confidence. The spins lie 7.3 Å or more apart and hardly couple, so they would be paramagnetic at all but the lowest temperatures.", "The gap depends on the order: in r²SCAN+U+rVV10 and on the same k-points, another state, with opposed spins and no net moment, has a gap that is 0.11 eV wider.", "The gap in r²SCAN+U+rVV10 may be too narrow, but a U on Mo or W can also open a gap in a crystal that is really a metal."]}, "run_times": {"this_property": ["HSE06 single point with band energies, 2 runs (9 atoms, 3×3×3 k-mesh, bands at 3 k-points, spin-polarised): 13 to 23 s each on 16 vCPUs.", "PBEsol+U single point, 2 runs (9 atoms, 2×2×2 k-mesh, spin-polarised): 5 to 10 s each on 4 vCPUs.", "PBEsol+U search for the lowest filling of the orbitals (9 atoms, 2×2×2 k-mesh, spin-polarised, light settings): 23 s on 4 vCPUs (AMD EPYC).", "Together these used 12 vCPU-minutes."]}}